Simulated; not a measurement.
{"formula": "OsSb2", "space_group": "Pnnm", "property": "a U for most anions' p and metals' d shells, and the gap", "method": {"name": "ACBN0, starting from the crystal as relaxed in r²SCAN", "program": "Octopus 16.4; Quantum ESPRESSO 7.5", "run_in": "PBEsol+U by ACBN0", "as_run": ["Octopus calculated a U, less its J, for each shell below, from its own orbitals and occupations by ACBN0, self-consistently in PBEsol, without spin or spin–orbit coupling and with no atom moved."], "by_quantity": ["band gap: PBEsol with ACBN0's U's; with no U on a p shell"], "in_general": "ACBN0 gives most anions' p shells and most metals' filled or filling d shells a U, from their Hartree–Fock energy, self-consistently in PBEsol without spin–orbit coupling. Its orbitals aren't orthogonalised, which can change gaps by 1 eV. A magnet starts from its ground state's order, and its orbitals' states aren't searched. On 67 crystals, four magnetic, our tests missed measured gaps by 0.5 eV on average, and by up to 2.4. Octopus calculates the U's and the bands, and Quantum ESPRESSO checks the gap with the same U's. Our own scripts read the gaps from them."}, "notes": ["Octopus calculated a U, less its J, for each shell below, from its own orbitals and occupations by ACBN0, self-consistently in PBEsol, without spin or spin–orbit coupling and with no atom moved.", "The band edges were sought on the k-mesh, and at the ground state's own edges and nearest valleys.", "No p shell gets a U in this crystal, so a gap between s and p bands stays about as narrow as in plain PBEsol."], "structure": {"cell": {"a": 5.967, "b": 6.723, "c": 3.243}, "sites": [["Os", "2a", 0, 0, 0], ["Sb", "4g", 0.1819, 0.3589, 0]], "relaxed_in": "r²SCAN", "starting_structure": "a measured one from the Crystallography Open Database"}, "values": {"band_gap_by_ACBN0_in_eV": "0.28 (with no U on a p shell)", "mean_U_of_the_most_electronegative_anion's_p_shell_by_ACBN0_in_eV": null}, "notes_on_the_results": {"notes": ["Hubbard U: Os 5d 4.03 and Sb 4d 18.21 eV. No other shell gets one. A state counts towards a U by its share on that shell, so the U is smaller, often by half, where the shell's band mixes with another.", "Band gap: those U's give 0.28 eV (Quantum ESPRESSO, which checks it, gives 0.29 eV). It is indirect, and the least direct one is 0.78 eV. In plain PBEsol, on the same structure, the gap is 0.30 eV."]}, "run_times": {"this_calculation": ["Octopus, PBEsol ACBN0 self-consistent DFT+U ground state with a second run without U (6 atoms, 48 k-points, 20×36×40 real-space grid): 9.0 min on 16 vCPUs (Intel Xeon)."]}}